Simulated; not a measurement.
{"material": "amorphous SiO₂/largely crystalline HfO₂ with an oxide layer of 75% Ca and 25% Na", "family": "dipole layers between amorphous silica and largely crystalline hafnia", "design": {"dopant": "Ca", "codopant": "Na", "share": 25}, "added_cations_1e14_per_cm2": {"Ca": 5.44, "Na": 1.81}, "method": "Learned potentials made this structure. NEP89 quenched the two films, and PET-MAD relaxed them, and then, with every mass set to 25 u, melted the middle of the stack at 5000 K, held it at 3200 K for 4.5 ps, cooled it to 1400 K in 9 ps and then to 100 K, and relaxed it. r²SCAN at 500 eV (PAW, Γ point, dipole correction) then relaxed it for up to 12 steps, towards 0.12 eV/Å. Atoms tagged 0 stayed where the potentials put them, and those tagged 2 moved as one body. The undoped stacks' and crystalline oxides' values were calculated beforehand in the DFT code, with the same PAW files. A threshold shift is the vacuum step of a blank, which is the same stack with a layer of HfO₂, less this stack's.", "check_against_measurements": "This method missed its check: for six elements, differences between mean shifts were 0.32 V off, where 0.25 was allowed and predicting no change gives 0.44. That supports a large change's direction, and not its size. The other quantities are unchecked. No measured shift was compared for Ca. No measured shift was compared for Na.", "limits": "There is no silicon channel, gate metal or fixed charge, and the layer was put at the interface by hand. The potentials have no explicit long-range electrostatics. PET-MAD's energies favour large dipoles more than r²SCAN's do, so it probably exaggerates differences between layers. The slab's free faces can set its gap. The melt's height is fixed by an assumed volume for each oxide, which the added thickness mostly repeats.", "note": "This is one small glass. Its step scatters from glass to glass by 0.6 to 1.2 V, depending on the layer, so only the mean of many is a prediction. A state's shares are as the DFT code divides it among the atoms, and another division would give other shares.", "zero_of_the_shifts": "The blank only adds HfO₂ to HfO₂, which should shift nothing, yet its vacuum step lies 0.26 ± 0.05 V from that of the stack with no layer, for an unknown cause. So the zero of these shifts is unsure by about that much, and those from the blank were mostly more negative than the measured ones.", "threshold_shift_of_all_cells_V": {"mean": -1.138, "standard_error": 0.086, "cells": 128, "mean_from_the_stack_with_no_layer": -0.874}, "r2SCAN": {"vacuum_step_hafnia_less_silica_eV": -1.256, "slab_gap_eV": 4.013, "highest_filled_state_shares": {"O": 0.95, "Si": 0.0, "Hf": 0.04, "Na": 0.0, "Ca": 0.01}, "lowest_empty_state_shares": {"O": 0.4, "Si": 0.0, "Hf": 0.59, "Na": 0.0, "Ca": 0.0}, "threshold_shift_V": -0.288, "largest_force_left_eV_per_angstrom": 0.256, "dopants": {"Ca": {"effective_coordination_number": 5.08, "oxygen_bond_angstrom": 2.351, "share_of_its_oxygens_on_Si": 0.57, "share_of_its_oxygens_on_Hf": 0.61}, "Na": {"effective_coordination_number": 4.79, "oxygen_bond_angstrom": 2.27, "share_of_its_oxygens_on_Si": 0.5, "share_of_its_oxygens_on_Hf": 0.5}}, "Si_O_Si_bridges": 43, "oxygens_on_one_Si": 11, "O_O_bonds": 0}, "structure_from_the_learned_potentials": {"cell_angstrom": [10.5, 10.5, 28.0], "elements": "O Si Si Si O O O Si O O O O O O O Si O O Si Si O O Si O O Si O O Si O Si O Si O Si O O O Si O O O O O Si Si O O O Si O O O O Si O O Si O O O O O Si O Si O Si Si Si O O O O O Hf O Hf O O Hf Hf Hf Hf Hf O O O Hf O O O O Hf O Hf O O O O O O O O O O O O O Hf O Hf Hf O Hf Hf O O O O Hf Hf O O O Hf O O Hf O Hf Hf Hf O O O Hf O O O O Hf O O O Na O O O Ca O Ca Ca O Ca Ca Na Ca O", "tags": "111010100110101011000100100011101000011111101111011010101000010100111010111121111111212121222221221212221222122122211111211122211122221122122121111111111111111", "positions_angstrom": [[1.558, 6.145, 14.91], [6.521, 8.629, 10.264], [0.618, 8.911, 11.773], [6.634, 8.382, 7.274], [6.14, 1.316, 12.521], [3.826, 2.789, 8.589], [7.829, 8.915, 11.18], [9.465, 2.589, 8.042], [0.504, 2.255, 7.578], [7.583, 7.256, 13.267], [0.726, 8.057, 10.399], [0.215, 10.23, 7.536], [3.87, 8.825, 14.512], [9.564, 5.928, 5.855], [5.431, 9.726, 10.859], [0.152, 10.073, 5.9], [0.293, 3.0, 11.382], [6.994, 4.788, 11.404], [8.408, 1.641, 5.605], [4.251, 2.934, 7.049], [5.741, 6.997, 7.276], [3.625, 0.273, 12.428], [5.97, 5.375, 7.197], [7.142, 5.053, 6.133], [6.028, 7.052, 10.268], [5.689, 0.572, 5.867], [8.088, 7.968, 6.731], [10.138, 7.206, 8.165], [10.21, 1.486, 10.793], [9.966, 8.125, 12.684], [6.16, 5.399, 10.176], [8.391, 1.663, 7.24], [4.02, 3.227, 10.106], [6.766, 9.087, 8.716], [2.854, 0.858, 5.913], [1.548, 0.157, 5.241], [4.211, 0.313, 5.197], [1.054, 1.078, 9.75], [10.434, 6.75, 9.711], [3.781, 5.229, 14.017], [4.68, 4.671, 10.388], [3.226, 3.682, 17.103], [2.633, 3.371, 10.926], [4.683, 4.481, 6.75], [8.328, 8.523, 12.692], [2.951, 9.745, 13.603], [5.501, 3.042, 14.666], [9.208, 2.104, 9.585], [3.076, 2.492, 5.988], [6.119, 1.626, 14.145], [0.965, 5.374, 9.932], [6.43, 4.784, 8.633], [9.116, 6.357, 10.458], [9.149, 4.119, 7.645], [2.183, 4.923, 14.062], [2.651, 0.53, 7.523], [1.946, 8.807, 12.7], [9.586, 7.378, 6.632], [9.504, 0.503, 5.207], [8.792, 3.213, 5.206], [6.974, 1.133, 5.016], [4.753, 1.881, 10.651], [6.045, 9.573, 6.361], [4.997, 0.585, 11.613], [5.433, 1.809, 6.904], [8.686, 4.574, 6.152], [8.919, 1.516, 11.977], [8.91, 0.963, 13.52], [1.294, 4.299, 11.095], [1.196, 0.878, 8.157], [10.261, 1.359, 14.307], [10.424, 8.464, 5.734], [0.982, 5.06, 18.817], [3.224, 6.398, 18.03], [1.496, 2.448, 19.273], [8.494, 4.769, 16.222], [10.148, 1.21, 21.168], [3.077, 4.6, 18.798], [5.243, 7.518, 19.295], [9.893, 6.172, 16.605], [4.495, 10.097, 16.321], [10.197, 3.442, 18.769], [10.248, 9.981, 18.733], [6.493, 9.192, 18.762], [6.648, 4.988, 22.557], [10.082, 3.224, 16.718], [4.899, 8.94, 22.921], [5.242, 4.623, 18.473], [4.899, 7.572, 21.451], [1.374, 5.024, 12.546], [3.144, 3.738, 20.971], [6.648, 6.456, 21.162], [10.151, 3.738, 20.974], [10.147, 4.987, 22.56], [3.146, 1.209, 21.166], [1.094, 1.786, 15.842], [4.895, 3.691, 22.922], [1.4, 8.937, 22.923], [8.164, 7.519, 19.262], [10.147, 6.457, 21.167], [5.287, 0.399, 14.675], [1.4, 3.69, 22.934], [1.397, 0.88, 22.983], [8.398, 0.884, 22.982], [1.742, 10.137, 19.104], [8.394, 6.135, 22.98], [6.655, 3.736, 20.974], [4.899, 0.882, 22.976], [4.508, 2.355, 19.384], [4.898, 2.322, 21.45], [6.655, 8.986, 20.968], [3.076, 1.117, 18.79], [1.397, 7.572, 21.448], [1.397, 6.134, 22.981], [8.398, 7.574, 21.449], [5.188, 3.157, 16.742], [8.719, 5.011, 18.706], [10.251, 8.479, 17.544], [2.834, 1.102, 16.804], [1.279, 7.595, 19.416], [10.148, 10.234, 22.554], [3.098, 8.298, 18.774], [4.494, 10.034, 18.73], [5.606, 1.307, 17.083], [3.15, 6.458, 21.166], [6.65, 10.237, 22.553], [10.15, 8.986, 20.967], [6.025, 8.96, 16.871], [6.764, 5.881, 18.722], [8.728, 2.27, 19.334], [1.397, 2.325, 21.457], [8.4, 2.326, 21.455], [3.147, 10.233, 22.553], [8.403, 3.692, 22.932], [7.732, 1.635, 14.48], [8.161, 10.256, 18.584], [3.147, 4.986, 22.558], [6.651, 1.208, 21.163], [2.99, 8.766, 16.886], [4.9, 6.134, 22.984], [8.401, 8.94, 22.924], [10.119, 6.648, 18.526], [3.147, 8.985, 20.966], [2.093, 0.342, 14.444], [1.828, 3.35, 14.526], [6.638, 2.513, 19.058], [6.998, 6.084, 16.826], [8.153, 4.701, 14.342], [10.476, 0.706, 17.156], [8.213, 1.363, 16.887], [0.251, 0.019, 11.667], [1.861, 1.857, 12.789], [3.563, 6.856, 15.774], [8.444, 9.89, 13.589], [9.023, 5.557, 12.469], [6.063, 5.246, 13.563], [7.278, 2.555, 10.8], [0.205, 7.811, 15.389], [7.184, 3.391, 16.964]]}, "structure_after_r2SCAN": {"cell_angstrom": [10.5, 10.5, 28.0], "elements": "O Si Si Si O O O Si O O O O O O O Si O O Si Si O O Si O O Si O O Si O Si O Si O Si O O O Si O O O O O Si Si O O O Si O O O O Si O O Si O O O O O Si O Si O Si Si Si O O O O O Hf O Hf O O Hf Hf Hf Hf Hf O O O Hf O O O O Hf O Hf O O O O O O O O O O O O O Hf O Hf Hf O Hf Hf O O O O Hf Hf O O O Hf O O Hf O Hf Hf Hf O O O Hf O O O O Hf O O O Na O O O Ca O Ca Ca O Ca Ca Na Ca O", "tags": "111010100110101011000100100011101000011111101111011010101000010100111010111121111111212121222221221212221222122122211111211122211122221122122121111111111111111", "positions_angstrom": [[1.732, 5.94, 14.916], [6.541, 8.585, 10.256], [0.561, 8.822, 11.709], [6.634, 8.382, 7.274], [6.075, 1.368, 12.514], [3.826, 2.789, 8.589], [7.86, 8.835, 11.155], [9.465, 2.589, 8.042], [0.504, 2.255, 7.578], [7.551, 7.145, 13.218], [0.699, 7.972, 10.347], [0.215, 10.23, 7.536], [3.839, 8.633, 14.326], [9.564, 5.928, 5.855], [5.481, 9.695, 10.87], [0.152, 10.073, 5.9], [0.271, 2.926, 11.37], [7.0, 4.706, 11.378], [8.408, 1.641, 5.605], [4.251, 2.934, 7.049], [5.741, 6.997, 7.276], [3.602, 0.176, 12.325], [5.97, 5.375, 7.197], [7.142, 5.053, 6.133], [6.026, 7.017, 10.258], [5.689, 0.572, 5.867], [8.088, 7.968, 6.731], [10.138, 7.206, 8.165], [10.177, 1.426, 10.767], [9.944, 8.029, 12.634], [6.165, 5.368, 10.18], [8.391, 1.663, 7.24], [4.019, 3.193, 10.112], [6.766, 9.087, 8.716], [2.854, 0.858, 5.913], [1.548, 0.157, 5.241], [4.211, 0.313, 5.197], [1.053, 1.057, 9.749], [10.399, 6.67, 9.687], [3.826, 4.988, 13.818], [4.684, 4.632, 10.397], [3.14, 3.252, 17.04], [2.618, 3.317, 10.907], [4.683, 4.481, 6.75], [8.313, 8.416, 12.678], [2.944, 9.607, 13.452], [5.444, 2.773, 14.848], [9.195, 2.071, 9.566], [3.076, 2.492, 5.988], [6.087, 1.451, 14.169], [0.928, 5.295, 9.906], [6.43, 4.784, 8.633], [9.079, 6.263, 10.418], [9.149, 4.119, 7.645], [2.23, 4.744, 13.977], [2.651, 0.53, 7.523], [1.926, 8.702, 12.569], [9.586, 7.378, 6.632], [9.504, 0.503, 5.207], [8.792, 3.213, 5.206], [6.974, 1.133, 5.016], [4.736, 1.819, 10.603], [6.045, 9.573, 6.361], [5.003, 0.553, 11.59], [5.433, 1.809, 6.904], [8.686, 4.574, 6.152], [8.884, 1.435, 11.935], [8.897, 0.849, 13.462], [1.265, 4.226, 11.07], [1.196, 0.878, 8.157], [10.267, 1.212, 14.232], [10.424, 8.464, 5.734], [0.964, 4.65, 18.652], [3.236, 6.061, 17.689], [1.468, 1.954, 19.11], [8.502, 4.525, 16.162], [10.178, 0.76, 20.953], [3.003, 4.365, 18.606], [5.177, 7.047, 19.142], [9.908, 5.929, 16.499], [4.51, 9.759, 16.112], [10.22, 3.017, 18.582], [10.207, 9.849, 18.636], [6.558, 8.438, 18.377], [6.678, 4.539, 22.342], [10.046, 2.95, 16.543], [4.929, 8.491, 22.706], [5.093, 4.242, 18.473], [4.929, 7.123, 21.236], [1.349, 4.95, 12.522], [3.173, 3.289, 20.756], [6.678, 6.007, 20.947], [10.181, 3.288, 20.759], [10.177, 4.538, 22.344], [3.176, 0.76, 20.95], [1.198, 1.582, 15.708], [4.925, 3.242, 22.706], [1.43, 8.488, 22.708], [8.119, 7.016, 19.084], [10.177, 6.008, 20.951], [5.318, 0.102, 14.47], [1.43, 3.241, 22.718], [1.427, 0.43, 22.768], [8.428, 0.434, 22.767], [1.731, 9.698, 18.953], [8.424, 5.686, 22.765], [6.685, 3.286, 20.758], [4.929, 0.432, 22.76], [4.675, 1.804, 19.087], [4.928, 1.873, 21.235], [6.685, 8.536, 20.752], [3.08, 0.658, 18.643], [1.427, 7.122, 21.233], [1.426, 5.684, 22.765], [8.428, 7.125, 21.234], [5.183, 2.683, 16.959], [8.829, 4.574, 18.624], [10.242, 8.215, 17.621], [2.973, 0.759, 16.668], [1.384, 7.09, 19.224], [10.178, 9.785, 22.339], [3.112, 7.905, 18.526], [4.528, 9.572, 18.44], [5.839, 0.812, 16.822], [3.179, 6.008, 20.951], [6.68, 9.788, 22.338], [10.18, 8.537, 20.752], [5.829, 8.328, 16.546], [6.823, 5.161, 18.724], [8.809, 1.692, 19.085], [1.427, 1.875, 21.242], [8.43, 1.877, 21.24], [3.177, 9.784, 22.337], [8.433, 3.242, 22.717], [7.72, 1.524, 14.427], [8.06, 9.741, 18.269], [3.177, 4.537, 22.342], [6.681, 0.759, 20.948], [2.833, 8.44, 16.647], [4.929, 5.685, 22.768], [8.431, 8.491, 22.709], [10.125, 6.314, 18.426], [3.177, 8.536, 20.751], [2.095, 0.191, 14.328], [1.854, 3.167, 14.396], [6.7, 1.005, 18.846], [6.997, 5.762, 16.891], [8.127, 4.5, 14.296], [10.565, 0.449, 16.997], [8.274, 1.11, 16.679], [0.199, -0.07, 11.598], [1.855, 1.708, 12.64], [3.853, 6.62, 15.567], [8.401, 9.795, 13.552], [9.008, 5.512, 12.47], [6.058, 4.911, 13.48], [7.272, 2.512, 10.786], [0.654, 7.705, 15.596], [7.155, 3.163, 17.119]]}, "run_times": ["melt and quench of 2 cells with the learned potential PET-MAD, 64 runs (159 atoms): 2,047 to 5,089 s each on 4 vCPUs (AMD EPYC, Intel Xeon).", "r²SCAN relaxation, 128 runs (159 atoms): 94 to 1,174 s each on 16 vCPUs (AMD EPYC, Intel Xeon).", "HSE06 single point, 4 runs (159 atoms): 416 to 817 s each on 16 vCPUs (AMD EPYC, Intel Xeon)."]}